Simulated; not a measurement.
{"formula": "BaAg2MgV2O8", "space_group": "P-3", "property": "point defect", "of": {"defect": "interstitial H"}, "method": {"name": "r²SCAN supercell at one k-point, searched from several starting structures in PBEsol, corrected for its size, and set against HSE06's band edges", "program": "VASP 6.6.1, with our DFT code for the band edges and the permittivity, and pydefect 0.10.1 for the correction"}, "notes": ["Charges from +1 to −1 were calculated, in a supercell of 84 atoms whose images lie 9.5 Å apart. There, at one mean-value k-point, away from Γ, VASP relaxed twelve defect structures with PBEsol, and then, with r²SCAN, the best at each charge that the defect held. A relaxation stops, often at its first step in the second functional, once it is predicted to gain under 4 meV more in the first or 8 meV in the second, and that gain is counted. One that runs out of steps may have up to 50 meV left. The size correction (after Kumagai and Oba) uses a static permittivity of 10.4 to 16.7 by axis.", "The remaining notes are on the crystal's structure and ground state.", "r²SCAN puts Cu's and Ag's filled d levels too high, so such a compound's gap is typically 0.8 to 1.5 eV too narrow, and can close."], "caution": "Some of these results are doubtful; see the notes after them.", "values": {"host_band_gap_eV": 4.42, "stable_charges": [1, 0, -1], "transition_levels": [{"charges": "+1/0", "above_valence_band_eV": 2.95, "below_conduction_band_eV": 1.48}, {"charges": "0/-1", "above_valence_band_eV": 3.84, "below_conduction_band_eV": 0.59}], "formation_energy_with_fermi_level_at_valence_band_top_eV": {"+1": -1.03, "0": 1.92, "-1": 5.76}, "formation_energy_with_fermi_level_in_mid_gap_eV": 1.19, "growth_for_these_energies": {"chemical_potentials_from_elements_at_0_K_eV": {"H": -1.14}, "in_equilibrium_with": ["elemental Ag", "solid BaMg₂V₂O₈ from the Materials Project", "solid Ba₂V₂O₇ from the Materials Project", "solid Mg₂V₂O₇ from the Materials Project", "solid MgV₂O₆·2H₂O (structure by analogy)"]}, "unpaired_electrons": {"+1": 0, "0": 1, "-1": 0}, "capture_of_a_carrier": {"charge_before": 0, "captures": "hole", "zero_phonon_line_eV": 2.95, "relaxation_energy_eV": 0.96, "mean_phonon_energy_meV": 68, "huang_rhys_factor": 14.0, "classical_barrier_to_nonradiative_capture_eV": 1.04, "emission_peak_if_radiative_eV": 1.99, "emission_width_at_300_K_eV": 0.65}}, "structure": {"cell": {"a": 5.509, "c": 7.215}, "sites": [["Ag", "2d", "1/3", "2/3", 0.3175], ["Ba", "1a", 0, 0, 0], ["Mg", "1b", 0, 0, 0.5], ["V", "2d", "1/3", "2/3", 0.7489], ["O", "2d", "1/3", "2/3", 0.9815], ["O", "6g", 0.0897, 0.3331, 0.6757]], "relaxed_in": "r²SCAN", "starting_structure": "a calculated one from the Materials Cloud three-dimensional crystals database, as copied in the data set Massive Atomic Diversity"}, "ground_state": {"method": "r²SCAN", "program": "our DFT code", "energy_above_hull_meV_per_atom": 0, "magnetic_order": "none"}, "notes_on_the_results": {"notes": ["Aligned by the mean electrostatic potential, HSE06's valence-band top lies 0.80 eV below r²SCAN's, and its conduction-band bottom 0.43 eV above r²SCAN's, whose gap is 3.20 eV with the supercell's settings. Unless it is said below, a deep level stays put while those edges move, so its depth changes by that edge's shift.", "At a charge of +1, it has 1 O at 1.08 Å. At a charge of 0, with one unpaired electron and 89% of the atoms' spin on one V, it has 1 O at 1.02 Å. At a charge of −1, it has 1 Ag at 1.73 Å and 1 V at 1.92 Å.", "By these energies the crystal can't form from O₂ at 1000 K and 1 bar (−1.10 eV for O), so the growth that needs the least of that gas is taken, whether or not it is the best. From H₂ gas at 1000 K and 1 bar, whatever else that would form, H⁺ costs −1.45 eV with the Fermi level at the valence-band top.", "At a charge of 0 the defect can capture a hole from the valence-band top, which frees 2.95 eV. The atoms then move, by 3.7 amu^½ Å in mass-weighted distance, and give 0.96 eV to phonons, so the emission peaks at 1.99 eV. Of that relaxation, 0.26 eV is the correction for the cell's size, mostly for the ions' polarisation beyond it. The motion and its forces are only those within the cell. By the forces that set off that motion, the phonons' mean energy is 68 meV, and so the Huang–Rhys factor is 14. That makes the band 0.60 eV wide at half its height in the cold, and 0.65 eV at 300 K. The two states' parabolas cross 1.0 eV up, which is the classical barrier to capture without light. Any error in HSE06's gap passes into these energies. Stiff modes rule the phonons' mean energy, so the Huang–Rhys factor is a lower bound. The hole is taken from its band's edge, though by this method it first traps itself in this crystal, by 0.67 eV, which would lower the zero-phonon line by as much. In our tests in GaN, this method's emission peaks were 0.15 to 0.9 eV too low.", "Steam and hydrogen's other gaseous compounds are counted only as solids at 0 K, so in a crystal that hydrogen reduces easily the true formation energy is higher. With the Fermi level less than 1.03 eV above the valence-band top its energy is below zero, so it would form until it had pushed the Fermi level back.", "By this method, the last electron at a charge of −1 is bound hardly more deeply, if at all, than one that traps itself in the perfect crystal, which gains 0.70 eV with its self-interaction avoided. So it may belong or pass to the host, and that charge may not be stable. Only its likeliest places were calculated, so a lower one may have been missed. Only the nearest neighbours are listed, so longer bonds may be left out. In such a compound of V, HSE06's gap may be too wide as well as too narrow, and the levels' depths err with it. The edges' error also passes into the formation energies of charged states, and of those with a shallow or localised carrier."], "on_the_method": {"known_error": "This sort of defect wasn't checked systematically, but donors' levels deeper than 0.1 eV were 0.4 eV from measured ones on average, and anion vacancies' 0.6 eV; formation energies were 0.5 eV off for Schottky and Frenkel pairs, nearly all in halides, and a like calculation of neutral oxygen vacancies was 0.8 eV off."}}, "run_times": {"this_property": ["Our DFT code, r²SCAN single point (14 atoms, 4×4×4 k-mesh): 8 s on 4 vCPUs (AMD EPYC).", "Our DFT code, HSE06 single point with band energies (14 atoms, 24 k-points, bands at 2 k-points): 29 s on 16 vCPUs (AMD EPYC).", "Our DFT code, r²SCAN single point with band energies (14 atoms, 108 k-points, bands at 4 k-points): 10 s on 4 vCPUs (AMD EPYC).", "Our DFT code, r²SCAN DFPT Γ-point phonons, permittivity and Born charges with their ground state (14 atoms, 4×4×4 k-mesh, further k-points of its own for the field's response): 22 s on 16 vCPUs (AMD EPYC).", "Our DFT code, r²SCAN DFPT Γ-point phonons with their ground state (14 atoms, 192 k-points): 46 s on 16 vCPUs (AMD EPYC).", "pydefect, finite-size charge corrections, 14 runs: 2 to 3 s each on 4 vCPUs (AMD EPYC), summing to 34 s.", "Its runs, timed or not, include those on the perfect crystal, and any on an element, but not those behind its hull of competing phases."]}}